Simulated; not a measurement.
{"series": "The ions of M(NHMe)(OMe)3, in the gas", "what_changes": "the central atom, M", "about": "These values are gathered from the members' own records, and the series may have further members that aren't given here. A pair of members is compared in the methods that have both. The methods disagree on it if two put it in opposite orders, each by more than any stated margin, and it's otherwise too close to tell if one is within that margin. Signs are counted likewise. A percentage is null where the mean size is within the margin. Agreement between methods doesn't show that they're right.", "quantities": [{"quantity": "the vertical ionisation energy, in eV", "methods_and_checks": ["Single points in PySCF, in a triple-zeta basis with diffuse functions (quadruple zeta for CCSD(T)), on ωB97X-D3(BJ) structures, with a shared spin–orbit shift and, unless the value is vertical, zero-point energy. A member may never have been made. The check that follows covers only the members that are marked as within it. On 24 measured vertical ionisation energies of transition metals' compounds (d⁰ and d¹⁰ halides and oxides, metallocenes and two carbonyls), ωB97M-V is off by a mean of 0.22 eV (2.3%), which passes the limit of 5% that was set beforehand, as do its trends."], "members": [{"member": "Ti(NHMe)(OMe)3", "ωB97M-V": 8.48, "PBE0-D3(BJ)": 8.25, "r²SCAN-D4": 8.03, "B2GP-PLYP-D3(BJ)": 8.38}, {"member": "Zr(NHMe)(OMe)3", "ωB97M-V": 8.2, "PBE0-D3(BJ)": 7.97, "r²SCAN-D4": 7.75, "B2GP-PLYP-D3(BJ)": 8.14}, {"member": "Hf(NHMe)(OMe)3", "ωB97M-V": 8.22, "PBE0-D3(BJ)": 7.98, "r²SCAN-D4": 7.74, "B2GP-PLYP-D3(BJ)": 8.17}], "agreement": {"margin": 0.05, "all methods": {"on_each_member's_sign": {"agree": 3, "disagree": 0}, "on_each_pair's_order": {"agree": 2, "disagree": 0, "too_close_to_tell": 1}}, "PBE0-D3(BJ) against ωB97M-V": {"on_each_member's_sign": {"agree": 3, "disagree": 0}, "on_each_pair's_order": {"agree": 2, "disagree": 0, "too_close_to_tell": 1}, "mean_difference": -0.233, "mean_absolute_difference_as_percent_of_the_mean_size": 2.8, "mean_absolute_difference_in_changes_between_members_as_percent_of_their_mean_size": 3.6}, "r²SCAN-D4 against ωB97M-V": {"on_each_member's_sign": {"agree": 3, "disagree": 0}, "on_each_pair's_order": {"agree": 2, "disagree": 0, "too_close_to_tell": 1}, "mean_difference": -0.46, "mean_absolute_difference_as_percent_of_the_mean_size": 5.5, "mean_absolute_difference_in_changes_between_members_as_percent_of_their_mean_size": 10.7}, "B2GP-PLYP-D3(BJ) against ωB97M-V": {"on_each_member's_sign": {"agree": 3, "disagree": 0}, "on_each_pair's_order": {"agree": 2, "disagree": 0, "too_close_to_tell": 1}, "mean_difference": -0.07, "mean_absolute_difference_as_percent_of_the_mean_size": 0.8, "mean_absolute_difference_in_changes_between_members_as_percent_of_their_mean_size": 17.9}}}, {"quantity": "the adiabatic ionisation energy, in eV", "methods_and_checks": ["Single points in PySCF, in a triple-zeta basis with diffuse functions (quadruple zeta for CCSD(T)), on ωB97X-D3(BJ) structures, with a shared spin–orbit shift and, unless the value is vertical, zero-point energy. A member may never have been made. Each ion has the lowest form that any start reached. Other isomers weren't searched for, and may lie lower. The check that follows covers only the members that are marked as within it. On 23 measured adiabatic ionisation energies of transition metals' compounds (small oxides, carbonyls, Cp compounds and three monofluorides), ωB97M-V is off by a mean of 0.22 eV (2.9%), which passes the limit of 5% that was set beforehand, as do its trends."], "members": [{"member": "Ti(NHMe)(OMe)3", "ωB97M-V": 7.48, "PBE0-D3(BJ)": 7.35, "r²SCAN-D4": 7.26, "B2GP-PLYP-D3(BJ)": 7.37}, {"member": "Zr(NHMe)(OMe)3", "ωB97M-V": 7.52, "PBE0-D3(BJ)": 7.38, "r²SCAN-D4": 7.28, "B2GP-PLYP-D3(BJ)": 7.46}, {"member": "Hf(NHMe)(OMe)3", "ωB97M-V": 7.64, "PBE0-D3(BJ)": 7.5, "r²SCAN-D4": 7.38, "B2GP-PLYP-D3(BJ)": 7.58}], "agreement": {"margin": 0.05, "all methods": {"on_each_member's_sign": {"agree": 3, "disagree": 0}, "on_each_pair's_order": {"agree": 2, "disagree": 0, "too_close_to_tell": 1}}, "PBE0-D3(BJ) against ωB97M-V": {"on_each_member's_sign": {"agree": 3, "disagree": 0}, "on_each_pair's_order": {"agree": 2, "disagree": 0, "too_close_to_tell": 1}, "mean_difference": -0.137, "mean_absolute_difference_as_percent_of_the_mean_size": 1.8, "mean_absolute_difference_in_changes_between_members_as_percent_of_their_mean_size": 6.2}, "r²SCAN-D4 against ωB97M-V": {"on_each_member's_sign": {"agree": 3, "disagree": 0}, "on_each_pair's_order": {"agree": 2, "disagree": 0, "too_close_to_tell": 1}, "mean_difference": -0.24, "mean_absolute_difference_as_percent_of_the_mean_size": 3.2, "mean_absolute_difference_in_changes_between_members_as_percent_of_their_mean_size": 25.0}, "B2GP-PLYP-D3(BJ) against ωB97M-V": {"on_each_member's_sign": {"agree": 3, "disagree": 0}, "on_each_pair's_order": {"agree": 2, "disagree": 0, "too_close_to_tell": 1}, "mean_difference": -0.0767, "mean_absolute_difference_as_percent_of_the_mean_size": 1.0, "mean_absolute_difference_in_changes_between_members_as_percent_of_their_mean_size": 31.3}}}, {"quantity": "the adiabatic electron affinity, in eV", "methods_and_checks": ["Single points in PySCF, in a triple-zeta basis with diffuse functions (quadruple zeta for CCSD(T)), on ωB97X-D3(BJ) structures, with a shared spin–orbit shift and, unless the value is vertical, zero-point energy. A member may never have been made. Each ion has the lowest form that any start reached. Other isomers weren't searched for, and may lie lower. The check that follows covers only the members that are marked as within it. On 36 measured adiabatic electron affinities of transition metals' compounds (mostly oxides and carbonyls, with only two halides), ωB97M-V is off by a mean of 0.20 eV (9.8%), which passes the limit of 12% that was set beforehand, as do its trends."], "members": [{"member": "Ti(NHMe)(OMe)3", "ωB97M-V": 0.47, "PBE0-D3(BJ)": 0.3, "r²SCAN-D4": 0.07, "B2GP-PLYP-D3(BJ)": 0.12}, {"member": "Zr(NHMe)(OMe)3", "note": "Zr(NHMe)(OMe)3⁻ has 1 stretched or broken C–O bond (3.23 Å). Without the long bond, its pieces are C3H10NO3Zr (Hirshfeld charge -0.91) and CH3 (Hirshfeld charge -0.09). So this value isn't comparable with an intact ion's. In ωB97M-V the anion lies above the neutral and a free electron, so it's at best metastable.", "ωB97M-V": -0.41, "PBE0-D3(BJ)": -0.4, "r²SCAN-D4": -0.15, "B2GP-PLYP-D3(BJ)": -0.27}, {"member": "Hf(NHMe)(OMe)3", "note": "In ωB97M-V the anion lies above the neutral and a free electron, so it's at best metastable.", "ωB97M-V": -0.66, "PBE0-D3(BJ)": -0.51, "r²SCAN-D4": -0.45, "B2GP-PLYP-D3(BJ)": -0.62}], "agreement": {"margin": 0.05, "all methods": {"on_each_member's_sign": {"agree": 3, "disagree": 0}, "on_each_pair's_order": {"agree": 3, "disagree": 0}}, "PBE0-D3(BJ) against ωB97M-V": {"on_each_member's_sign": {"agree": 3, "disagree": 0}, "on_each_pair's_order": {"agree": 3, "disagree": 0}, "mean_difference": -0.00333, "mean_absolute_difference_as_percent_of_the_mean_size": 21.4, "mean_absolute_difference_in_changes_between_members_as_percent_of_their_mean_size": 28.3}, "r²SCAN-D4 against ωB97M-V": {"on_each_member's_sign": {"agree": 3, "disagree": 0}, "on_each_pair's_order": {"agree": 3, "disagree": 0}, "mean_difference": 0.0233, "mean_absolute_difference_as_percent_of_the_mean_size": 56.5, "mean_absolute_difference_in_changes_between_members_as_percent_of_their_mean_size": 58.4}, "B2GP-PLYP-D3(BJ) against ωB97M-V": {"on_each_member's_sign": {"agree": 3, "disagree": 0}, "on_each_pair's_order": {"agree": 3, "disagree": 0}, "mean_difference": -0.0567, "mean_absolute_difference_as_percent_of_the_mean_size": 34.4, "mean_absolute_difference_in_changes_between_members_as_percent_of_their_mean_size": 43.4}}}, {"quantity": "the peak of the total cross section for ionisation by electrons, in Å²", "methods_and_checks": ["The binary-encounter-Bethe (BEB) model, on PySCF's Hartree–Fock orbitals with its threshold moved to DFT's ionisation energy, or on G₀W₀'s levels from ωB97X-D3(BJ). Both have core potentials beyond Ne. On 1 measured peak cross section of a transition metal's compound, BEB on Hartree–Fock's levels is off by 0.30 Å² (2.0%), but that is too few to judge."], "members": [{"member": "Ti(NHMe)(OMe)3", "BEB on Hartree–Fock's levels": 21.1, "BEB on G₀W₀'s levels": 24.7}, {"member": "Zr(NHMe)(OMe)3", "BEB on Hartree–Fock's levels": 22.1, "BEB on G₀W₀'s levels": 25.7}, {"member": "Hf(NHMe)(OMe)3", "BEB on Hartree–Fock's levels": 21.9, "BEB on G₀W₀'s levels": 25.4}], "agreement": {"BEB on G₀W₀'s levels against BEB on Hartree–Fock's levels": {"on_each_member's_sign": {"agree": 3, "disagree": 0}, "on_each_pair's_order": {"agree": 3, "disagree": 0}, "mean_difference": 3.57, "mean_absolute_difference_as_percent_of_the_mean_size": 16.4, "mean_absolute_difference_in_changes_between_members_as_percent_of_their_mean_size": 10.0}}}, {"quantity": "the mean static electronic polarisability, in Å³", "methods_and_checks": ["ωB97M-V without its VV10 term, in PySCF, with all electrons in x2c-TZVPPall and diffuse functions. The polarisability is the electronic part alone, from the dipole in small static fields. The check that follows covers only the members that are marked as within it. On 16 measured polarisabilities (of hydrides, halides, three metallocenes and OsO4), ωB97M-V is off by a mean of 0.31 Å³ (3.6%), which passes the limit of 6% that was set beforehand, as do its trends."], "members": [{"member": "Ti(NHMe)(OMe)3", "ωB97M-V": 17.2}, {"member": "Zr(NHMe)(OMe)3", "ωB97M-V": 17.7}, {"member": "Hf(NHMe)(OMe)3", "ωB97M-V": 17.3}]}]}